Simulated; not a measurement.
{"formula": "NbO2", "space_group": "I4_1/a", "property": "the elastic constants, and the bulk, shear and Young's moduli", "method": {"name": "small strains, starting from the crystal as relaxed in rVV10", "program": "VASP 6.6.1", "run_in": "rVV10", "as_run": ["VASP strained the relaxed crystal, in rVV10."], "in_general": "The cell is strained slightly along each independent direction, its atoms are relaxed, and the elastic constants are read from the stresses, in the ground state's own method and magnetic order. The moduli are Hill's means for a dense polycrystal at 0 K. They say how a perfect crystal gives at first, and nothing of when it yields or breaks. Our DFT code, VASP or ABINIT gives the forces and stresses, and our own scripts fit the constants to them. Outside our DFT code they also relax the atoms, and they correct VASP's stress for its cutoff."}, "notes": ["VASP strained the relaxed crystal, in rVV10."], "values": {"bulk_modulus_in_GPa": null, "shear_modulus_in_GPa": null, "Young's_modulus_in_GPa": null}, "structure": {"origin_choice": 2, "cell": {"a": 13.83, "c": 6.095}, "sites": [["Nb", "16f", 0.114, 0.124, 0.4747], ["Nb", "16f", 0.1251, 0.3837, 0.2215], ["O", "16f", 0.0129, 0.3739, -0.0131], ["O", "16f", 0.0265, 0.3759, 0.5046], ["O", "16f", 0.1249, 0.0237, 0.7482], ["O", "16f", 0.1252, 0.0129, 0.258]], "relaxed_in": "rVV10", "starting_structure": "a measured one from the Crystallography Open Database"}, "notes_on_the_results": {"notes": ["Stiffness: no result. A strained cell's calculation didn't finish."]}, "run_times": {"this_calculation": ["The learned potential PET-OMat, finite-difference Hessian to precondition DFT's relaxation, 3 runs (48 atoms): 23 to 35 s each on 4 vCPUs (AMD EPYC), summing to 82 s.", "VASP, rVV10 relaxation in a fixed cell for the elastic constants, 2 runs (48 atoms, 8×8×8 k-mesh, 6 steps): 9.5 to 9.8 h each on 32 vCPUs (AMD EPYC).", "VASP, rVV10 relaxation in a fixed cell for the elastic constants, unfinished (48 atoms, 8×8×8 k-mesh): 10 h on 32 vCPUs (AMD EPYC).", "Together these used 938 vCPU-hours."]}}